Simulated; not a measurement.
{"property": "nucleation of a metal on a surface: a small cluster, flat against heaped", "metal": "Cu", "atoms": 3, "substrate": "bare monoclinic WO₃(001)", "series": ["Cu clusters on bare monoclinic WO₃(001), by the number of atoms", "Clusters of 3 atoms on bare monoclinic WO₃(001), by the metal", "Clusters of 3 Cu atoms, by the substrate"], "slab": "The slab was cut from the bulk crystal, with 4 layers of octahedra, of which the lowest 2 are held. Half of the outer W keep their upright O. Its back is bare and relaxed. Its cell has 128 atoms. The crystal's relaxed lattice is up to 2.5% from the measured one (Acta Cryst. B 25, 1420), and the slab's W planes lie 3 to 4% further apart than in that relaxed crystal. A metal can give electrons to this oxide's low empty band. Its energies would then depend more on the cell, the k-mesh and any self-trapping, which weren't tested here.", "method": "Plane-wave PAW DFT, with a dipole correction, a 2×2 k-mesh and 0.03 eV of Gaussian smearing, from which the energies are extrapolated to none. r²SCAN+rVV10 (cutoff 570 eV) chose the structures. PBEsol (510 eV) and rev-vdW-DF2 (510 eV) relaxed those again wherever they give a value, with no wider search. All are on r²SCAN+rVV10's lattice. In the DFT code each final energy had a search for lower electronic states with collinear spins, which doesn't try every magnetic order. There is no spin–orbit, zero-point or thermal term, and no vibrations were calculated. The free atom is in each method's lowest state, which needn't be the real atom's.", "search": "The learned potentials PET-MAD-S v1.6.0 and PET-OMat-S v1.0.0 (with D3) and a third one relaxed 454 random, grown and altered starts, some of them as deep as the lone adatom, and any that split or came within 4.3 Å of its periodic image was dropped. r²SCAN+rVV10 at 450 eV on a 1×1 k-mesh shifted off Γ began to relax 22 of their low structures, and went on with 11, of which 5 had the full settings. A potential also chose some of the relaxations' steps, but every structure here ends on DFT's own forces (at most 0.06 eV/Å, or 0.08 in the other relaxed methods).", "definitions": "A cluster is heaped if an atom sits on top of others, or stands over 1.2 Å above one and clearly further from the slab, so an upright one counts. Any other is called flat, and can be tilted, puckered or even three-dimensional. Either may be a saddle. One under which a bond of the slab has parted counts apart, as reacted. Reactions, alloying and defects weren't searched for. But for their difference, the energies are of the lower of flat and heaped, and a positive binding is a gain.", "known_errors": "This method missed our own marks against measurements. In r²SCAN+rVV10, dimers' binding on metals had a median error of 47% (0.09 eV; always guessing the measured median gives 34%), too strong in 6 of 14, with the right sign in 10 of 11 changes over 0.1 eV. Lone atoms' binding, nearly all on metals, had a median error of 26% (0.53 eV; always guessing the measured median gives 15%), too strong in 21 of 26, with the right sign in 48 of 62 changes over 0.1 eV. Whether the flat cluster of six is the lower gave the observed wetting in 50 of 59 pairs, and wrongly said 'wets' in 9 and 'does not wet' in 0, while guessing that metals alone are wetted gets 50. No nitride, silica or passivated face was among these. A search of twice the effort from another seed, on 25 random pairs of this sort, ended over 0.1 eV lower for 8 of 129 structures and as much higher for 1 (by at most 1.2 eV, or 11% of that one's binding against free atoms). It found 6 forms that the first hadn't, and missed 3. With a denser mesh (and a metal one layer thicker) or a wider sheet, the binding per atom of 12 clusters of four against free atoms moved by at most 0.09 eV (2%). Heaped less flat moved by at most 0.11 eV (10% of its mean size), but for one case whose new search missed the lowest heap, by 2.0 eV.", "doubts": ["Some of these results are doubtful; see the notes after them."], "energies_eV": {"heaped less flat, for the whole cluster (positive if flat is lower)": {"r²SCAN+rVV10": 0.8, "PBEsol": 0.57, "rev-vdW-DF2": 0.47}, "binding per atom, against lone adatoms": {"r²SCAN+rVV10": -0.36, "PBEsol": -0.44, "rev-vdW-DF2": -0.38}, "binding of the last atom, against a lone adatom": {"r²SCAN+rVV10": -0.31, "PBEsol": -0.47, "rev-vdW-DF2": -0.24}, "energy per atom over the bulk metal": {"r²SCAN+rVV10": 1.0, "PBEsol": 0.98, "rev-vdW-DF2": 0.84}, "binding per atom, against free atoms": {"r²SCAN+rVV10": 3.14, "PBEsol": 3.1, "rev-vdW-DF2": 2.75}}, "agreement_on_the_sign": {"heaped less flat, for the whole cluster (positive if flat is lower)": "all 3 methods agree", "binding per atom, against lone adatoms": "all 3 methods agree"}, "structures_in_r²SCAN+rVV10": {"surface_cell_ang": [[10.42, 0.0], [-0.04, 10.42]], "flat": {"shape": "planar", "raised_atoms": 0, "distances_between_neighbours_ang": [2.29, 2.31, 2.42], "each_atom's_nearest_in_the_slab_ang": ["O 2.06, O 2.25", "O 1.85", "O 2.00"], "heights_over_the_clean_slab's_highest_atom_but_H_ang": [0.21, 0.59, 0.16], "largest_move_of_a_slab_atom_but_H_ang": 0.53, "bader_charge_e": 1.06, "atoms'_Hirshfeld_moments_muB": [0.0, 0.0, 0.0], "moment_of_the_cell_muB": 0.1, "work_function_eV": 5.66, "binding_within_the_cluster_lifted_off_and_frozen_eV": 3.96, "binding_of_that_frozen_cluster_to_the_slab_eV": 5.46, "distance_to_its_periodic_image_ang": 8.2, "atoms_from_its_middle_ang": ["Cu 0.56 -1.25 -0.11", "Cu 0.77 1.01 0.27", "Cu -1.34 0.24 -0.16"], "nearest_slab_atoms_ang": ["O 1.88 2.33 -0.40", "O -2.63 1.71 -0.53", "O 1.98 -2.74 -0.31", "O 0.79 -1.62 -2.32", "O -1.79 -1.13 -2.09", "W -0.27 -0.18 -2.81", "O -1.42 1.37 -2.82", "O 1.17 0.98 -2.68", "W 2.34 -2.81 -2.02", "W 2.24 2.52 -2.11", "W -2.84 2.37 -2.13"]}, "heaped": {"shape": "planar", "raised_atoms": 1, "distances_between_neighbours_ang": [2.26, 2.26, 2.35], "each_atom's_nearest_in_the_slab_ang": ["O 4.02", "O 1.85", "O 1.83"], "heights_over_the_clean_slab's_highest_atom_but_H_ang": [3.03, 1.15, 1.1], "largest_move_of_a_slab_atom_but_H_ang": 0.2, "bader_charge_e": 0.86, "atoms'_Hirshfeld_moments_muB": [0.0, 0.0, 0.0], "moment_of_the_cell_muB": 0.1, "work_function_eV": 4.74, "binding_within_the_cluster_lifted_off_and_frozen_eV": 3.97, "binding_of_that_frozen_cluster_to_the_slab_eV": 4.65, "distance_to_its_periodic_image_ang": 8.1, "atoms_from_its_middle_ang": ["Cu 0.21 0.03 1.27", "Cu -0.03 -1.19 -0.61", "Cu -0.18 1.15 -0.66"], "nearest_slab_atoms_ang": ["O -0.36 2.58 -1.80", "O -0.06 -2.65 -1.74", "O 1.14 -1.01 -3.52", "W -0.04 -2.51 -3.49", "W -0.11 2.77 -3.53", "O -1.53 -1.29 -3.56", "O 1.40 1.57 -3.58"]}}, "lone_adatom": {"binding_against_the_free_atom_eV": {"r²SCAN+rVV10": 3.5, "PBEsol": 3.54, "rev-vdW-DF2": 3.14}, "in_r²SCAN+rVV10": {"each_atom's_nearest_in_the_slab_ang": ["O 1.84, O 1.88"], "heights_over_the_clean_slab's_highest_atom_but_H_ang": [0.0], "largest_move_of_a_slab_atom_but_H_ang": 0.69, "bader_charge_e": 0.8, "atoms'_Hirshfeld_moments_muB": [0.0], "moment_of_the_cell_muB": -0.2, "work_function_eV": 5.9}}, "free_atom's_unpaired_electrons": {"r²SCAN+rVV10": 1.0, "PBEsol": 1.0, "rev-vdW-DF2": 1.0, "HSE06+D3(BJ)": 1.0}, "bulk_metal_cohesive_energy_eV": {"r²SCAN+rVV10": 4.14, "PBEsol": 4.08, "rev-vdW-DF2": 3.6}, "clean_slab_in_r²SCAN+rVV10": {"band_edges_from_the_vacuum_on_a_2x2_mesh_through_Gamma_eV": [-8.25, -6.91]}, "other_runs": "Those of the lone adatom, the clean slab and the other references are in this pair's record of two atoms, and each smaller cluster's in its own.", "notes_on_the_results": {"doubts": ["The program questioned the state or energy of the lone adatom in HSE06+D3(BJ) (dispersion_reference_change, excitonic_instability), the flat cluster of 2 in HSE06+D3(BJ) (dispersion_reference_change, excitonic_instability), the heaped cluster of 2 in HSE06+D3(BJ) (dispersion_reference_change) and the clean slab in HSE06+D3(BJ) (dispersion_reference_change)."]}, "run_times": ["relaxations with a learned potential, and not DFT, 4 runs (131 atoms): 1 to 32 s each on one shared H100.", "search for a cluster's structures on the learned potential PET-MAD-S v1.6.0 (131 atoms): 1,377 s on 8 vCPUs (AMD EPYC).", "search for a cluster's structures on the learned potential PET-OMat-S v1.0.0 (131 atoms): 1,810 s on 8 vCPUs (AMD EPYC).", "r²SCAN+rVV10 points of a first look at a cluster, in the DFT code, 6 runs (131 atoms): 217 to 500 s each on 8 vCPUs (AMD EPYC 9755, Intel Xeon).", "r²SCAN+rVV10 points of a first look at a cluster (first steps chosen on PET-MAD-S v1.6.0, corrected to them), in the DFT code, 12 runs (131 atoms): 248 to 942 s each on 8 vCPUs (AMD EPYC, AMD EPYC 9755, Intel Xeon).", "r²SCAN+rVV10 points of a first look at a cluster (first steps chosen on PET-OMat-S v1.0.0, corrected to them), in the DFT code, 4 runs (131 atoms): 207 to 409 s each on 8 vCPUs (AMD EPYC, AMD EPYC 9755, Intel Xeon).", "r²SCAN+rVV10 points that relax a cluster (first steps chosen on PET-OMat-S v1.0.0, corrected to them), in the DFT code, 3 runs (131 atoms): 1,652 to 2,395 s each on 8 vCPUs (AMD EPYC, Intel Xeon).", "r²SCAN+rVV10 points that relax a cluster (first steps chosen on PET-MAD-S v1.6.0, corrected to them), in the DFT code, 5 runs (131 atoms): 257 to 1,835 s each on 8 vCPUs (AMD EPYC, AMD EPYC 9755).", "r²SCAN+rVV10 points that relax a cluster, with the search for lower states (first steps chosen on PET-MAD-S v1.6.0, corrected to them), in the DFT code, 2 runs (131 atoms): 3,303 to 5,353 s each on 16 vCPUs (AMD EPYC, Intel Xeon).", "r²SCAN+rVV10 points that relax a cluster, in the DFT code, 3 runs (131 atoms): 689 to 971 s each on 8 vCPUs (AMD EPYC, Intel Xeon).", "r²SCAN+rVV10 points that relax a cluster, with the search for lower states, in the DFT code, 3 runs (131 atoms): 1,658 to 7,436 s each on 16 vCPUs (AMD EPYC, Intel Xeon).", "search for a cluster's structures at the lone adatom's depth, on the learned potential PET-MAD-S v1.6.0 (131 atoms): 269 s on 16 vCPUs (Intel Xeon).", "search for a cluster's structures at the lone adatom's depth, on the learned potential PET-OMat-S v1.0.0 (131 atoms): 257 s on 16 vCPUs (AMD EPYC).", "PBEsol points that relax a cluster, with the search for lower states (first steps chosen on PET-MAD-S v1.6.0, corrected to them), in the DFT code (131 atoms): 440 s on 16 vCPUs (AMD EPYC).", "rev-vdW-DF2 points that relax a cluster, with the search for lower states (first steps chosen on PET-MAD-S v1.6.0, corrected to them), in the DFT code (131 atoms): 341 s on 16 vCPUs (AMD EPYC).", "r²SCAN+rVV10 single points of a cluster lifted off its slab, with the search for lower states, in the DFT code, 2 runs (3 atoms): 86 to 99 s each on 8 vCPUs (AMD EPYC, AMD EPYC 9755).", "PBEsol points that relax a cluster, with the search for lower states, in the DFT code (131 atoms): 314 s on 16 vCPUs (AMD EPYC).", "rev-vdW-DF2 points that relax a cluster, with the search for lower states, in the DFT code (131 atoms): 419 s on 16 vCPUs (AMD EPYC)."]}